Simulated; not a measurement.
{"formula": "Mn4N", "space_group": "Pm-3m", "property": "dilute substitutional solute", "of": {"solute": "Co"}, "method": {"name": "r²SCAN supercell, relaxed in a fixed cell and corrected for its strain", "program": "dft", "known_error": "In pure non-magnetic metals, plain r²SCAN missed 22 measured heats of solution by 0.13 eV on average and up to 0.5, 32 changes of volume by 0.6 Å³ and up to 3.8, with transition metals' the worst, and 18 bindings with a vacancy by 0.07 eV and up to 0.2, and all three heats at saturation were 0.3 to 0.7 eV too high; no compound was checked; no magnet was checked in this functional."}, "notes": ["Those differ slightly, which adds to the error of any difference between the runs, and can by itself fail a check.", "One atom of Co took the place of one of Mn or N in a ferrimagnetic supercell of 60 atoms that repeats every 9.7 Å, and the atoms were relaxed in the fixed cell. Each of three unlike sites was calculated.", "An element's sites are numbered in the order in which the structure lists them.", "The remaining notes are on the crystal's structure and ground state.", "r²SCAN can give a metal moments that are too large, or that the real one lacks, and can choose the wrong order.", "r²SCAN's large moments on Mn made several metals' volumes over 5% too large in our tests."], "caution": "Some of these results are doubtful; see the notes after them.", "values": {"replaces": "Mn", "site": ["Mn", "1a", 0, 0, 0], "heat_of_solution_from_its_element_eV": -0.46, "chemical_potential_of_the_replaced_atom_for_that_heat_from_its_element_eV": -0.04, "heat_of_solution_at_saturation_eV": 0.16, "change_of_volume_Å3_per_solute_atom": -3.1, "solute_moment_μB": 1.9}, "structure": {"cell": {"a": 3.973}, "sites": [["Mn", "1a", 0, 0, 0], ["Mn", "3c", 0, 0.5, 0.5], ["N", "1b", 0.5, 0.5, 0.5]], "relaxed_in": "r²SCAN", "starting_structure": "a calculated one from the Materials Project"}, "ground_state": {"method": "r²SCAN", "program": "dft", "energy_above_hull_meV_per_atom": 0, "magnetic_order": "ferrimagnetic"}, "notes_on_the_results": {"notes": ["Its heat of solution on Mn1 is −0.46 eV, counted from ferromagnetic fcc Co (space group Fm-3m, lower in r²SCAN than its usual form), so dissolving it gives off heat. That is for the growth of the host that favours the solute most, with a chemical potential, counted from the element at 0 K, of −0.04 eV for Mn, in equilibrium with solid Mn₂N (structure by analogy). The heat would be 0.44 eV on Mn2 and 3.25 eV on N, in the growth that favours each. So those differences needn't be site preferences. The Co prefers the site of Mn1 to that of N by 3.88 eV where the host is grown poorest in Mn, and the site of Mn1 to that of N by 3.67 eV where it is poorest in N. At saturation the heat on Mn1 is 0.16 eV, with chemical potentials, counted from the elements at 0 K, of −0.61 eV for Co and −0.04 eV for Mn, in equilibrium with solid Mn₂Co from our own calculations and solid Mn₃N₂ from the Materials Project. That heat depends on how stable solid Mn₂Co really is, for which only a predicted structure was used. The higher the heat at saturation, the less dissolves. r²SCAN puts the magnetic metal Co too low in energy beside many of its compounds, so a heat that is counted from it may be some tenths of an eV too high, above all where the solute loses its moment.", "With the Co on Mn1, relaxing moves the nearest atoms: 12 Mn by 0.06 Å inwards. The Co stays on the site, and as nearest neighbours has 12 Mn at 2.75 Å. By the cell's stress and the host's bulk modulus, each atom of Co would shrink the crystal by 3.1 Å³, or 25% of a mean atom's volume. The Co has a moment of 1.94 μB, along the host's. It changes the crystal's net moment by +6.17 μB.", "On Mn2 the Co would change the volume by −3.1 Å³, has a moment of 1.31 μB along the host's, and has 2 N at 1.97 Å. On N it would change the volume by +12.4 Å³, ends 0.84 Å off the site, has a moment of 0.94 μB along the host's, and has 6 Mn at 2.08 to 2.49 Å.", "No site between the atoms was calculated. Each cell was relaxed again after the Co had been pushed 0.3 Å off its place, so that no symmetry could hold it. That lowered the cell's energy by 0.55 eV for the lone Co on N, and the results above are for that form. A lower form may still have been missed. Zero-point motion and the entropy of vibrations are left out.", "The remaining notes are on the crystal's structure and ground state.", "Learned potentials relaxed some other structures of this formula and put them higher, and DFT didn't calculate them, so one may still be lower."]}, "run_times": {"this_property": ["Choice of a supercell: 3 s on 16 vCPUs (AMD EPYC).", "r²SCAN single point, 3 runs (5 atoms, 2,304 k-points, spin-polarised): 45 to 53 s each on 4 vCPUs (AMD EPYC), summing to 2.5 min.", "r²SCAN single point, 9 runs (60 atoms, spin-polarised): from 54 s (3×3×3 k-mesh) to 6.8 min (192 k-points) on 16 vCPUs (AMD EPYC), summing to 26 min.", "r²SCAN single point (60 atoms, 192 k-points, spin-polarised): 7.8 min on 32 vCPUs (AMD EPYC).", "r²SCAN relaxation in a fixed cell, 10 runs (60 atoms, 3×3×3 k-mesh, spin-polarised): from 54 s (4 steps) to 8.8 min (12 steps) on 16 vCPUs, summing to 31 min.", "r²SCAN single point, 2 runs (60 atoms, 3×3×3 k-mesh, spin-polarised): 4.1 to 13 min each on 16 vCPUs (AMD EPYC).", "Together these used 24 vCPU-hours.", "Its runs, timed or not, include those on the perfect crystal, but not any shared ones behind its elements' energies and its competing phases."]}}